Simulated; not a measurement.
{"formula": "C14H22O8P2S2", "space_group": "P-1", "property": "band gap", "method": {"name": "HSE06, without phonons or spin–orbit coupling, but for the values that name the coupling", "program": "dft", "known_error": ""}, "notes": ["Coordinates of k are in the reciprocal axes of the conventional cell."], "values": {"band_gap_eV": 3.9, "gap_type": "indirect", "valence_top_at": "Γ", "conduction_bottom_at": "zone-boundary point k = (0.5, 0, 0)", "least_direct_gap_eV": 3.97, "least_direct_gap_at": "zone-boundary point k = (0, 0.5, 0.5)", "band_gap_with_spin_orbit_eV": 3.9}, "structure": {"cell": {"a": 6.693, "b": 8.678, "c": 8.713, "alpha": 73.9, "beta": 72.38, "gamma": 76.18}, "sites": [["C", "2i", 0.0293, 0.0468, 0.0434], ["C", "2i", 0.107, 0.9293, 0.8005], ["C", "2i", 0.2182, 0.114, 0.9708], ["C", "2i", 0.2368, 0.6516, 0.171], ["C", "2i", 0.2919, -0.0054, 0.737], ["C", "2i", 0.3019, 0.4173, 0.4392], ["C", "2i", 0.3469, 0.0876, 0.8215], ["H", "2i", 0.0892, 0.6153, 0.1771], ["H", "2i", 0.2033, -0.0003, 0.4044], ["H", "2i", 0.1512, 0.38, 0.4554], ["H", "2i", 0.1783, 0.5683, 0.7894], ["H", "2i", 0.2124, 0.7289, 0.2571], ["H", "2i", 0.2616, 0.1886, 0.0324], ["H", "2i", 0.3074, 0.7119, 0.045], ["H", "2i", 0.2809, 0.5218, 0.4924], ["H", "2i", 0.3952, 0.9738, 0.6196], ["H", "2i", 0.4106, 0.3156, 0.4916], ["H", "2i", 0.4898, 0.1411, 0.7672], ["P", "2i", 0.0473, 0.8172, 0.6797], ["O", "2i", 0.0316, 0.64, 0.7803], ["O", "2i", 0.1863, 0.1157, 0.3352], ["O", "2i", 0.2101, 0.828, 0.5164], ["O", "2i", 0.3805, 0.4602, 0.7902], ["S", "2i", 0.4226, 0.4726, 0.2225]], "relaxed_in": "r²SCAN+rVV10", "starting_structure": "a measured one from the Crystallography Open Database"}, "ground_state": {"method": "r²SCAN+rVV10", "program": "dft", "energy_above_hull_meV_per_atom": 136, "band_gap_eV": 3.2, "magnetic_order": "none"}, "notes_on_the_results": {"notes": ["Spin–orbit coupling doesn't change the gap in r²SCAN on this structure, and so is taken not to change HSE06's.", "The remaining notes are on the crystal's structure and ground state.", "Its volume ends 6% smaller than in the measured structure from which it began. The calculation leaves out thermal and zero-point expansion."]}, "run_times": {"this_property": ["HSE06 single point with band energies (48 atoms, 12 k-points, bands at 6 k-points): 12 s on 16 vCPUs (AMD EPYC).", "r²SCAN single point, 2 runs (48 atoms): 9 s (24 k-points) and 17 s (96 k-points) on 16 vCPUs (AMD EPYC).", "r²SCAN single point with band energies, 2 runs (48 atoms, 24 k-points): 12 s (bands at 37 k-points) and 15 s (bands at 93 k-points) on 16 vCPUs (AMD EPYC).", "r²SCAN+SOC single point with band energies (48 atoms, 24 k-points, with a search for the band edges over many further k-points): 40 s on 16 vCPUs (AMD EPYC).", "Together these used 28 vCPU-minutes.", "Of these, the runs added for a study of the band edges with spin–orbit coupling (methods run: r²SCAN, r²SCAN+SOC) used 25 vCPU-minutes.", "A calculation may also rest on runs that weren't added for it."]}}